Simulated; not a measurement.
{"step": "TaF5* → TaF4* + F*", "covered_by": "CH3CH(CH2)CH3*, 5 in the cell, or 3.6 a nm²", "abbreviations": {"CH3CH(CH2)CH3": "isobutyl, C4H9"}, "face": "Al₃Ta(110)", "about": "Part of a network of reactions for the thermal atomic layer deposition of Al3Ta on itself. The slab was cut from the crystal at rev-vdW-DF2's lattice (a = 3.846, c = 8.550 Å), and is 8.1 Å thick, with its lowest 57% of atoms held and Al outermost. In rev-vdW-DF2 it had the lowest surface energy of 23 endings of 9 low-index faces that aren't polar, each in its smallest cell, at chemical potentials midway between those of the film's equilibria with its two neighbouring solids. In rev-vdW-DF2's tests of this slab with Cl, CO and an adatom, a finer k-mesh than the energies' moved an energy of adsorption by up to 0.01 eV (0.7%), a wider cell (where the site was the same) by 0.01 eV (0.6%), and more held layers by 0.04 eV (2.3%), where the percentages are of those energies' mean size.", "method": "Plane-wave PAW DFT in our DFT code. rev-vdW-DF2 made the structures and vibrations, from starts that learned potentials proposed, and r²SCAN+rVV10, optB88-vdW and RPBE are single points on those structures. optB88-vdW is close kin to rev-vdW-DF2, so their agreement shows little. RPBE has no dispersion, so it binds large fragments too weakly, to the slab and to each other. A star marks what is adsorbed. Energies are electronic, with no zero-point energy unless they say so. PET-MAD ran with D3 dispersion. The slab is Al66Ta18, with its lowest 48 atoms held, in a cell of 1.40 nm² by 27.5 Å, with a dipole correction. Its k-mesh is 2×2 shifted for structures and 3×3 for energies, which are extrapolated from a Gaussian smearing of 0.2 eV. Each energy had a search for lower electronic states. rev-vdW-DF2's also tested for a magnet, and the other methods have spin only where it found one. In a bond or a structure the slab's atoms are marked (s) and the layer's (l), and z is from the slab's highest atom under the layer alone. Atoms count as bonded within 1.22 times the sum of their covalent radii plus 0.1 Å, and hollows of different stacking aren't told apart. Wavenumbers are with the slab held still, so by the reduced mass the stretch of a bond to one of its atoms is too low, by up to about half where that atom is much the lighter. The layer is held still too, so the stretch of a heavy atom's bond to one of its light atoms can be several times too low. The layer's copies are spectators, and whatever the equation names is added to them. Every structure has that same count, which stay whole on the slab but are arranged anew, and its energy is taken against the layer alone, as its own search arranged it, which needn't be the lowest way. What is added can squeeze the spectators into the rest of a small cell, which can cost more than on a wide face at this coverage. Only a metal atom that is added, bare or in a complex, may bond to spectators, and not if one of its ligands is their like. Any other bond to one counts as another species, and so as another step. Whether such a layer would form, or last at a process's temperature, isn't tested here. Each reactant and product is at its lowest found, in a cell of its own with the whole layer. But TaF5* was sought by landing the free molecule, so a lower form may lie behind a barrier. A path may pass through such a form, and the values still count from the given one.", "the_layer_alone_in_rev-vdW-DF2": {"copies_by_their_bonds": {"C to 1 Al": 5}}, "search": "The learned potential PET-MAD began 18 scans and 40 guesses with the bonds half made, tried tops in 64 further arrangements of the spectators, and refined the lowest. DFT tried 2 of its lowest paths, and a lower one may exist. Moves between sites, of the spectators too, are taken to be faster than the step.", "known_errors": ["Against 15 barriers of small molecules on Ru, Rh, Ir and NiAl, derived from measurements (three are those of functionals that match molecular beams, one of them RPBE), the mean absolute error was 0.41 eV (46% of the mean size) in rev-vdW-DF2, 0.50 (55%) in r²SCAN+rVV10, 0.35 (39%) in optB88-vdW and 0.16 (18%) in RPBE. On average rev-vdW-DF2 put the 7 from the gas 0.56 eV (77%) too low, the 5 splittings on the surface 0.29 eV (31%) too low and the 3 recombinations 0.28 eV (22%) too high. In rev-vdW-DF2, 29 differences between them of over 0.2 eV (0.87 on average) were 58% off, and 86% had the right sign. So rev-vdW-DF2 missed our pass mark (0.2 eV and 25%, with differences under 50% off and 85% right in sign). RPBE met it. Trends between faces are barely tested. No measured case had a halogen, a precursor or a large ligand, or was on Mo or a silicide.", "In all 26 whole reactions that were checked against tabulated enthalpies (of metal halides, carbonyls and RuO₄), all four methods put the way from the gaseous precursor to the film too far uphill, by a mean 1.6 to 1.9 eV a molecule (47% to 57% of the mean size). Their spread doesn't show this error, and how it's shared among the steps is unknown.", "That check is of clean faces. Among spectators only two values were checked, water's binding among O on Ru and CO's barrier to burning among O on Rh (with 0.44 of a layer, against the measured 0.5), and the mean absolute error was 0.18 eV (20% of the mean size) in rev-vdW-DF2, 0.33 (37%) in r²SCAN+rVV10, 0.18 (21%) in optB88-vdW and 0.27 (30%) in RPBE. These are too few for a pass.", "A lower arrangement may exist. A fragment that is no step's reactant has seldom had such a start.", "Of 161 random states and tops on covered faces, a search twice as long from another seed found one lower by over 0.1 eV for 29 (18%), by 1.12 eV at most, and only a higher one for 25. It found one for 1 of the 2 that had none.", "In 14 random cases with no spin in the narrower cells, VASP's r²SCAN+rVV10 gave the saddles' heights over their two ends within 0.008 eV of this program's on average (1.0% of their mean size), and 0.04 eV at worst."], "outcome": "The top is a saddle that was converged on DFT's forces, with a negative curvature along its mode. DFT relaxations from its two sides gave the structures before and after it. Those could stop at 0.05 eV/Å, so either may be a shelf and no true minimum.", "top_above_the_reactants_eV": {"covered": {"rev-vdW-DF2": 0.09, "r²SCAN+rVV10": 0.11, "optB88-vdW": 0.1, "RPBE": 0.11, "range": "0.02 eV, 20% of their mean size (0.02 eV without RPBE)"}, "clean": {"rev-vdW-DF2": 0.11, "r²SCAN+rVV10": 0.14, "optB88-vdW": 0.12, "RPBE": 0.07}}, "top_above_the_free_molecule_eV": {"covered": {"rev-vdW-DF2": -1.07, "r²SCAN+rVV10": -1.55, "optB88-vdW": -1.28, "RPBE": 1.01, "range": "2.56 eV, 209% of their mean size (0.48 eV without RPBE)", "signs": "differ, but only by RPBE's"}, "clean": {"rev-vdW-DF2": -2.1, "r²SCAN+rVV10": -2.43, "optB88-vdW": -2.22, "RPBE": -0.81}}, "rise_of_the_top_from_the_clean_face_eV": {"rev-vdW-DF2": 1.03, "r²SCAN+rVV10": 0.88, "optB88-vdW": 0.95, "RPBE": 1.82, "range": "0.94 eV, 80% of their mean size (0.15 eV without RPBE)", "signs": "agree"}, "rates": {"about": "By transition-state theory, at kT/h over the highest in free energy of the top and the two sides, with no tunnelling, diffusion or count of equivalent paths. Where two fragments meet, a constant is per site, and is to be multiplied by both coverages. The adsorbate's atoms vibrate harmonically on a rigid slab, with imaginary modes and those under 50 cm⁻¹ raised to that, which understates the entropy of what is loosely bound. They leave out the layer's own vibrations and the entropy of its arrangements. The products apart have no energy here, so no rise to them is counted.", "°C": [200, 300, 400], "forward": {"rev-vdW-DF2_zero_point_change_to_the_top_eV": -0.02, "rev-vdW-DF2_prefactor_over_the_top_at_300_°C_per_s": "4.3e+12", "log10_rate_constant_per_s": {"rev-vdW-DF2": [11.8, 12.0, 12.1], "r²SCAN+rVV10": [11.6, 11.8, 12.0], "optB88-vdW": [11.7, 11.9, 12.0], "RPBE": [11.6, 11.8, 12.0], "range": [0.2, 0.2, 0.1], "range_without_RPBE": [0.2, 0.2, 0.1]}}, "from_the_gas": {"about": "Of an ideal gas that is trapped at every collision, and then either leaves or takes this step, on 15 sites a nm². It assumes a free way to where the path begins, which may be a ready hole in the layer, so the real chance may be orders of magnitude lower.", "collisions_per_site_and_s_at_10_Pa": [4900.0, 4400.0, 4100.0], "log10_chance_per_collision_if_the_way_in_is_free": {"rev-vdW-DF2": [0.0, 0.0, 0.0], "r²SCAN+rVV10": [0.0, 0.0, 0.0], "optB88-vdW": [0.0, 0.0, 0.0], "RPBE": [-17.0, -15.0, -13.5], "range": [17.0, 15.0, 13.5], "range_without_RPBE": [0.0, 0.0, 0.0]}}}, "in_rev-vdW-DF2": {"apart": {"TaF5*": "Ta to 3 Al and 1 Ta; F to 1 Al (×3)"}, "along_the_path": {"before": {"eV_against_the_top_on_the_structures_mesh": -0.09, "parting_Ta1–F3_Å": 2.17, "bonded": "Ta to 3 Al and 1 Ta; F to 1 Al (×3)"}, "top": {"eV_against_the_top_on_the_structures_mesh": 0.0, "parting_Ta1–F3_Å": 2.4, "bonded": "Ta to 4 Al and 1 Ta; F to 2 Al; F to 1 Al (×2)"}, "after": {"eV_against_the_top_on_the_structures_mesh": -0.09, "parting_Ta1–F3_Å": 3.0, "bonded": "Ta to 4 Al and 1 Ta; F to 2 Al; F to 1 Al (×2)"}}, "at_the_top": {"bonds_to_the_slab_Å": {"Ta1–Ta(s)": [2.79], "Ta1–Al(s)": [2.91, 3.06, 3.18, 3.32], "F3–Al(s)": [1.86, 2.25], "F4–Al(s)": [1.86], "F5–Al(s)": [1.85]}, "own_bonds_Å": {"Ta1–F2": 1.89, "Ta1–F3": 2.4, "Ta1–F4": 2.07, "Ta1–F5": 2.09, "Ta1–F6": 1.88}, "bader_charge_e": -1.94, "bader_charges_e": {"Ta1": 1.97, "F2": -0.65, "F3": -0.93, "F4": -0.82, "F5": -0.84, "F6": -0.67}, "work_function_eV": {"the_layer_alone": 4.43, "with_it": 4.63}, "wavenumbers_cm-1": "61i 86 92 116 121 136 174 199 232 246 311 351 384 400 405 438 612 637", "to_the_nearest_spectators_Å": ["F2–H(l) 1.96", "F6–H(l) 2.23", "F5–H(l) 2.23"], "structure_Å": "Ta1 0.00 0.00 1.30; F2 1.16 0.71 2.62; F3 -0.05 2.40 1.18; F4 -0.99 -1.80 1.50; F5 1.43 -1.50 1.49; F6 -1.70 0.54 1.90; Ta(s) 0.23 0.18 -1.47; Al(s) 1.68 -2.02 -0.28; Al(s) -1.19 2.49 -0.28; Al(s) -1.19 -2.09 -0.33; Al(s) 1.60 2.39 -0.36; H(l) 2.88 1.42 1.99; H(l) -3.77 1.28 2.31; H(l) 3.45 -1.92 2.36"}}, "notes": ["In RPBE the reactant lies above the free molecule at this structure, so barriers and rates from that state mean little there."], "doubts": ["The barrier to getting through the layer from the gas has no estimate here, and may be what limits this step.", "Some of these results are doubtful; see the notes after them."], "notes_on_the_results": {"doubts": ["In rev-vdW-DF2 3 of 7 starts of TaF5* didn't stay as they were. The lowest of those became TaF4* + F*, 0.53 eV below the given state, which may be short-lived."]}, "run_times": ["a search for a fragment's layers with the learned potential PET-MAD (214 atoms): 9,356 s on 16 vCPUs (AMD EPYC).", "anneals by molecular dynamics, and relaxations with a learned potential, and not DFT (149 atoms): 115 s on one shared H100.", "relaxations with a learned potential, and not DFT (149 atoms): 2 s on one shared H100.", "rev-vdW-DF2 relaxation of a slab in our DFT code, 5 runs (149 atoms): 161 to 443 s each on 16 vCPUs (AMD EPYC, Intel Xeon).", "rev-vdW-DF2 single point on a slab in our DFT code, with a search for lower electronic states, 3 runs (149 to 155 atoms): 72 to 881 s each on 16 vCPUs (AMD EPYC, Intel Xeon).", "a search for a fragment's poses with the learned potential PET-MAD (90 atoms): 678 s on 16 vCPUs (AMD EPYC).", "a search for a step's saddles with the learned potential PET-MAD, 2 runs (90 to 155 atoms): 815 to 4,776 s each on 16 vCPUs (Intel Xeon).", "a search for a fragment's poses among spectators with the learned potential PET-MAD (155 atoms): 1,855 s on 16 vCPUs (AMD EPYC).", "rev-vdW-DF2 search for a saddle and its ends in our DFT code, with the learned potential PET-MAD choosing the steps (155 atoms): 1,499 s on 16 vCPUs (AMD EPYC).", "r²SCAN+rVV10 single point on a slab in our DFT code, with a search for lower electronic states, 2 runs (149 to 155 atoms): 186 to 472 s each on 16 vCPUs (AMD EPYC, Intel Xeon).", "optB88-vdW single point on a slab in our DFT code, with a search for lower electronic states, 2 runs (149 to 155 atoms): 59 to 74 s each on 16 vCPUs (AMD EPYC).", "RPBE single point on a slab in our DFT code, with a search for lower electronic states, 2 runs (149 to 155 atoms): 44 to 54 s each on 16 vCPUs (AMD EPYC).", "rev-vdW-DF2 force constants of an adsorbate by finite differences in our DFT code (155 atoms): 661 s on 16 vCPUs (AMD EPYC)."]}